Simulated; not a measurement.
{"conductor": "NiSi (MnP type)", "space_group": "Pnma", "boundary": "(011) twin boundary", "disorientation_deg": 62, "guest": "W in place of Ni", "series": ["The resistance that guests add to the (011) twin boundary of NiSi (MnP type)", "The resistance that W adds to conductors' grain boundaries"], "method": "Landauer transmission at zero bias between two semi-infinite perfect crystals, from plane-wave PAW DFT in our DFT code, in r²SCAN, PBEsol and LAK (the meta-GGA of Lebeda, Aschebrock and Kümmel), all on one structure. The junction's potential comes from a slab of 140 atoms, with about 15 Å or more of each crystal, k-points that span 38 Å or more, a Gaussian smearing of 0.1 eV and no search for lower electronic states. Each crystal's potential comes from a bulk run of its own. The plane waves fade out smoothly around 480 eV in r²SCAN, 360 eV in PBEsol and 570 eV in LAK. The conductance per area, G, is averaged over the electrons' energies at 300 K, with the atoms at rest, and is summed over 888 inequivalent k-points in r²SCAN, which the program refined. With G₁ and G₂ the perfect crystals' ballistic conductances, the specific resistance is 1/G − (1/G₁ + 1/G₂)/2, a formula that takes the arriving electrons' directions to be randomised. 1 fΩ m² is 10⁻¹⁵ Ω m². Those sizes and methods are of the cell with 3.01 guests per nm². The clean boundary has the same cutoffs, in its own repeat.", "structure_found_by": "The clean boundary is flat, ordered and at 0 K. 854 trials on interatomic potentials, ranked by the learned potential PET-MAD, proposed its forms, at the crystal's own composition. r²SCAN relaxed the best in a periodic bicrystal, whose boundaries are about 14 Å apart, and this is the lowest that ended soundly, or the simplest that ties with it. It was then set between two perfect crystals at r²SCAN's lattice, which were held at the offset of that bicrystal's grains, and r²SCAN relaxed the 20 Å between them again, in a slab with about 7 Å or more of each. At 1.51 guests per nm², a learned potential proposed the guest's sites, r²SCAN relaxed 5 of them, and the lowest sound one was taken. Each denser cell starts from that site in a smaller repeat, with no new search, so it needn't be the lowest form at its coverage, and whether it would form wasn't calculated. Every cell was relaxed as a bicrystal with guests at one of its two boundaries, whose grains could part and slide, and then between perfect crystals as the clean one was. The guests are an ordered array, and not a random one. The dilute guest had no moment over 0.1 μB, so no cell has spin.", "tests": "On 15 ordered grain boundaries in 11 conductors, 25 Å of each crystal in the slab changed the resistance by at most 0.5%. Relaxing a region about 10 Å thicker around each of those boundaries changed its resistance by at most 2%. As a second code, SIESTA with TBtrans repeated 200 of our smaller ordered boundaries in PBEsol, on the same structures and by the same formula. Of those, 95 had a guest, and 183 were drawn at random. It gave no result on 2 more. Our DFT code's whole resistance differed from SIESTA's by a median 1.3%, and by at most 20%. In seven null tests, in which the guest was the host's own atom in a shaken supercell, the resistance came within 1.5% of the clean boundary's, and our margin for a real change is twice that. Without the refined run, what the guests add in the main method moved by a median 0.2% of the clean boundary's resistance, and by at most 3%, in 51 cells of 19 cases. A null test at copper's coherent twin was then 3.6% off, so without that run the margin is 7% at a boundary that reflects under a tenth.", "lab_check": "We found no usable measurement of what a known amount of an impurity adds to a boundary's resistance. On elemental metals' clean boundaries this method missed its lab check, as in earlier studies, since real polycrystals resisted up to several times as much.", "the_dilute_site": {"about": "In r²SCAN, PBEsol and RPBE, on r²SCAN's structures, scaled to each method's lattice, at a fixed length and at 0 K. A negative energy favours the boundary over the guest's lowest such site in the bulk. In 20 tests, twice the area moved such an energy by about 0.04 eV on average (3 to 6% of the mean size), and by 0.2 eV at most. The lab check above isn't of these energies.", "sort": "in place of Ni", "distance_from_the_boundary's_plane_A": 2.55, "segregation_energy_eV": {"r²SCAN": -0.16, "PBEsol": -0.15, "RPBE": -0.15}}, "by_coverage": [{"guests_per_nm2": 1.51, "guests'_spacing_along_their_rows_and_between_those_A": [8.3, 8.0], "doubts": ["Some of these results are doubtful; see the notes after them."], "results": {"r²SCAN": {"specific_resistance_fOhm_m2": 1.98, "conductance_per_fOhm_m2": 0.2666, "perfect_crystal's_ballistic_conductance_per_fOhm_m2": 0.563, "percent_of_channels_reflected": 52.7, "program's_estimate_of_the_k_sum's_error_in_the_conductance_percent": 0.8}, "PBEsol": {"specific_resistance_fOhm_m2": 1.91, "conductance_per_fOhm_m2": 0.2727, "perfect_crystal's_ballistic_conductance_per_fOhm_m2": 0.57, "percent_of_channels_reflected": 52.2, "program's_estimate_of_the_k_sum's_error_in_the_conductance_percent": 0.8}, "LAK": {"specific_resistance_fOhm_m2": 2.02, "conductance_per_fOhm_m2": 0.263, "perfect_crystal's_ballistic_conductance_per_fOhm_m2": 0.56, "percent_of_channels_reflected": 53.0, "program's_estimate_of_the_k_sum's_error_in_the_conductance_percent": 0.8}}, "clean_boundary's_specific_resistance_fOhm_m2": {"r²SCAN": 1.84, "PBEsol": 1.78, "LAK": 1.89}, "added_resistance_fOhm_m2": {"r²SCAN": 0.14, "PBEsol": 0.13, "LAK": 0.13}, "added_as_percent_of_the_clean": {"r²SCAN": 7, "PBEsol": 7, "LAK": 7}, "agreement": "All 3 methods with a value have it raise the resistance, by 7%.", "in_r²SCAN": {"guest's_neighbours_within_1.25_times_its_shortest_bonds_A": {"Si": [2.35, 2.43, 2.44, 2.46, 2.48, 2.5], "Ni": [2.7, 2.71, 2.79, 2.87]}, "widening_over_the_clean_boundary_A": 0.07, "grains'_slide_from_the_start_A": 0.02, "largest_change_in_a_distance_under_3.5_A_from_the_start_A": 0.02, "guest's_Bader_charge_e": 0.12}, "notes_on_the_results": {"doubts": ["In r²SCAN and PBEsol and LAK this cell or the clean one lacks the second, refined self-consistent run, so their difference is less sure."]}}, {"guests_per_nm2": 3.01, "guests'_spacing_along_their_rows_and_between_those_A": [5.1, 6.5], "doubts": ["Some of these results are doubtful; see the notes after them."], "results": {"r²SCAN": {"specific_resistance_fOhm_m2": 2.26, "conductance_per_fOhm_m2": 0.2476, "perfect_crystal's_ballistic_conductance_per_fOhm_m2": 0.564, "percent_of_channels_reflected": 56.1, "program's_estimate_of_the_k_sum's_error_in_the_conductance_percent": 0.7}, "PBEsol": {"specific_resistance_fOhm_m2": 2.24, "conductance_per_fOhm_m2": 0.2505, "perfect_crystal's_ballistic_conductance_per_fOhm_m2": 0.57, "percent_of_channels_reflected": 56.1, "program's_estimate_of_the_k_sum's_error_in_the_conductance_percent": 0.7}, "LAK": {"specific_resistance_fOhm_m2": 2.27, "conductance_per_fOhm_m2": 0.2464, "perfect_crystal's_ballistic_conductance_per_fOhm_m2": 0.56, "percent_of_channels_reflected": 56.0, "program's_estimate_of_the_k_sum's_error_in_the_conductance_percent": 0.7}}, "clean_boundary's_specific_resistance_fOhm_m2": {"r²SCAN": 1.84, "PBEsol": 1.78, "LAK": 1.89}, "added_resistance_fOhm_m2": {"r²SCAN": 0.43, "PBEsol": 0.46, "LAK": 0.39}, "added_as_percent_of_the_clean": {"r²SCAN": 23, "PBEsol": 26, "LAK": 21}, "agreement": "All 3 methods with a value have it raise the resistance, by 21% to 26%.", "in_r²SCAN": {"guest's_neighbours_within_1.25_times_its_shortest_bonds_A": {"Si": [2.36, 2.44, 2.45, 2.48, 2.49, 2.53], "Ni": [2.63, 2.67, 2.74, 2.86]}, "widening_over_the_clean_boundary_A": 0.14, "grains'_slide_from_the_start_A": 0.03, "largest_change_in_a_distance_under_3.5_A_from_the_start_A": 0.28, "guest's_Bader_charge_e": 0.19}, "notes_on_the_results": {"doubts": ["In r²SCAN and PBEsol and LAK this cell or the clean one lacks the second, refined self-consistent run, so their difference is less sure."]}}], "the_boundary": {"about": "In r²SCAN, for the clean boundary in the periodic bicrystal. A bond joins unlike atoms within 2.94 Å. An atom is disturbed if its neighbours lie, as a root mean square, over a tenth of the shortest bond from their places in either grain.", "lattice_constants_A": [5.111, 3.345, 5.569], "energy_J_m2": 0.279, "excess_volume_A3_per_A2": 0.04, "repeat's_area_A2": 33.2, "the_boundary's_plane_is": "a glide plane", "disturbed_atoms_per_nm2": 12.0, "net_bonds_missing_per_nm2": 0.0, "shortest_distances_A": {"bicrystal": {"Ni–Ni": 2.6, "Ni–Si": 2.22, "Si–Si": 2.59}, "bulk": {"Ni–Ni": 2.64, "Ni–Si": 2.26, "Si–Si": 2.65}}}, "structure_at_3.01_guests_per_nm2": {"guest's_place_among_the_atoms_between_counted_from_0": 21, "repeat_in_the_plane_A": [[5.111, 0.0, 0.0], [0.0, 6.4961, 0.0]], "lower_crystal": {"fills_the_heights_below_A": 4.316, "vectors_A": [[5.111, 0.0, 0.0], [0.0, 6.4961, 0.0], [0.0, 1.7221, 2.8673]], "atoms_A": [["Ni", 3.873, 1.161, 8.442], ["Ni", 6.35, 4.409, 8.442], ["Ni", 8.906, 3.826, 8.792], ["Ni", 6.429, 0.578, 8.792], ["Si", 4.748, 4.052, 6.705], ["Si", 5.476, 2.526, 9.573], ["Si", 8.031, 0.935, 10.528], ["Si", 7.304, 2.461, 7.661]]}, "atoms_between_A": [["Si", 2.923, 3.965, 4.796], ["Si", 2.191, 0.718, 4.798], ["Ni", 3.872, 5.912, 5.58], ["Ni", 1.241, 2.667, 5.576], ["Ni", 3.799, 2.079, 5.918], ["Ni", 1.317, 5.326, 5.914], ["Si", 0.367, 0.776, 6.704], ["Si", 4.74, 4.03, 6.714], ["Si", 2.213, 2.422, 7.656], ["Si", 2.924, 5.672, 7.673], ["Ni", 1.235, 4.357, 8.409], ["Ni", 3.88, 1.122, 8.439], ["Ni", 1.328, 0.537, 8.783], ["Ni", 3.81, 3.808, 8.821], ["Si", 0.373, 2.465, 9.558], ["Si", 4.782, 5.742, 9.636], ["Si", 2.162, 4.05, 10.471], ["Si", 2.949, 0.779, 10.553], ["Ni", 3.902, 2.743, 11.27], ["Ni", 1.226, 5.987, 11.396], ["Ni", 1.394, 2.164, 11.604], ["W", 3.727, 5.335, 11.899], ["Si", 4.835, 0.953, 12.412], ["Si", 0.488, 4.026, 12.481], ["Si", 2.95, 2.611, 13.431], ["Si", 2.068, 5.804, 13.639], ["Ni", 3.834, 0.583, 14.381], ["Ni", 1.288, 1.246, 14.519], ["Ni", 1.277, 3.808, 14.553], ["Ni", 3.799, 4.456, 14.617], ["Si", 4.688, 2.504, 15.414], ["Si", 0.358, 5.804, 15.46], ["Si", 2.86, 0.963, 16.395], ["Si", 2.252, 4.239, 16.494], ["Ni", 1.224, 2.3, 17.161], ["Ni", 3.894, 5.539, 17.216], ["Ni", 3.802, 2.84, 17.554], ["Ni", 1.319, 6.121, 17.562], ["Si", 4.763, 0.925, 18.332], ["Si", 0.362, 4.167, 18.336], ["Si", 2.185, 2.516, 19.268], ["Si", 2.912, 5.767, 19.294], ["Ni", 3.869, 3.817, 20.069], ["Ni", 1.237, 0.573, 20.072], ["Ni", 3.791, 1.157, 20.415], ["Ni", 1.315, 4.393, 20.431], ["Si", 4.749, 5.705, 21.197], ["Si", 0.362, 2.448, 21.199], ["Si", 2.189, 0.808, 22.156], ["Si", 2.921, 4.056, 22.157], ["Ni", 1.239, 5.355, 22.945], ["Ni", 3.87, 2.11, 22.939], ["Ni", 1.314, 2.695, 23.283], ["Ni", 3.794, 5.943, 23.28], ["Si", 4.744, 3.997, 24.066], ["Si", 0.363, 0.748, 24.066]], "upper_crystal": {"fills_the_heights_above_A": 24.546, "vectors_A": [[-5.111, 0.0, 0.0], [0.0, -6.4961, 0.0], [0.0, -1.7221, 2.8673]], "atoms_A": [["Ni", 6.35, 0.61, 20.07], ["Ni", 3.873, -2.639, 20.07], ["Ni", 1.317, -2.055, 20.42], ["Ni", 3.794, 1.193, 20.42], ["Si", 5.475, -2.281, 18.333], ["Si", 4.747, -0.755, 21.201], ["Si", 2.192, 0.836, 22.156], ["Si", 2.92, -0.69, 19.289]]}}, "run_times": ["r²SCAN relaxation between two leads, in our DFT code (96 atoms): 15 s on one H200.", "r²SCAN relaxation of a bicrystal and its third vector, in our DFT code, 4 runs (80 to 160 atoms): 22 to 228 s each on 32 vCPUs (AMD EPYC, Intel Xeon).", "r²SCAN relaxation between two leads, in our DFT code, 2 runs (96 to 192 atoms): 121 to 458 s each on 32 vCPUs (AMD EPYC).", "r²SCAN transmission in our DFT code, 3 runs (140 to 280 atoms): 1,315 to 6,989 s each on 32 vCPUs (AMD EPYC, Intel Xeon).", "PBEsol transmission in our DFT code, 3 runs (140 to 280 atoms): 1,301 to 9,340 s each on 32 vCPUs (AMD EPYC 9755, Intel Xeon).", "LAK transmission in our DFT code, in which at least one calculation stopped for want of memory (280 atoms): 988 s on 32 vCPUs (Intel Xeon).", "LAK transmission in our DFT code, 2 runs (140 to 280 atoms): 76 to 296 s each on one H100.", "LAK transmission in our DFT code (140 atoms): 2,962 s on 32 vCPUs (Intel Xeon)."]}